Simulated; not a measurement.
{"formula": "ScMn4Al8", "space_group": "I4/mmm", "property": "relaxed structure and formation energy", "method": {"name": "r²SCAN", "program": "dft", "known_error": "On magnetic metals in our tests, it missed measured formation enthalpies by 0.08 eV per atom and volumes by 2% on average."}, "notes": ["A learned potential took the relaxation's first steps, and DFT finished it. No distortion of lower symmetry was looked for, except any that an order of spins or orbitals brings, so the crystal may be unstable against one.", "The hull is built from a list of measured and predicted phases of these elements, in the same method. Most of those were relaxed by a learned potential and then loosely by DFT, which in a few left the potential's cell as it was.", "In our tests the cohesive energies of 22 transition metals missed by 0.4 eV per atom on average, and a compound carries its elements' errors in proportion.", "The states at the Fermi level are averaged over about 0.1 eV.", "A label such as Al1 counts that element's sites, in the structure's order.", "Our list of phases has no other structure of this formula, so none was compared.", "r²SCAN can give a metal moments that are too large, or that the real one lacks, and can choose the wrong order."], "caution": "Some of these results are doubtful; see the notes after them.", "structure": {"cell": {"a": 8.786, "c": 5.046}, "sites": [["Sc", "2a", 0, 0, 0], ["Mn", "8f", 0.25, 0.25, 0.25], ["Al", "8i", 0.3381, 0, 0], ["Al", "8j", 0.2813, 0.5, 0]], "relaxed_in": "r²SCAN", "before_relaxation": {"source": "a measured one from the Crystallography Open Database", "space_group": "I4/mmm", "cell": {"a": 8.773, "c": 5.063}, "sites": [["Sc", "2a", 0, 0, 0], ["Mn", "8f", 0.25, 0.25, 0.25], ["Al", "8i", 0.3378, 0, 0], ["Al", "8j", 0.281, 0.5, 0]]}}, "values": {"formation_energy_eV_per_atom": -0.343, "energy_above_hull_meV_per_atom": 17, "cohesive_energy_eV_per_atom": 3.86, "band_gap_eV": 0.0, "states_at_fermi_level_per_eV_per_atom": 0.28, "unenhanced_sommerfeld_coefficient_mJ_per_K2_per_mol_of_atoms": 0.65, "density_g_per_cm3": 4.1, "volume_Å3_per_atom": 14.98, "magnetic_order": "antiferromagnetic", "kind_of_order_is_decided_in_this_method": true, "net_moment_μB_per_formula_unit": 0.0, "dimensions_of_bonding": 3, "is_polar": false, "nearest_neighbours_Å": {"Mn–Mn": 2.52, "Mn–Al": 2.55, "Sc–Al": 2.97}, "neighbours": {"Sc": "12 Al (4 at 2.97 and 8 at 3.17 Å) and 8 Mn at 3.35 Å", "Mn": "2 Mn at 2.52 Å, 8 Al (4 at 2.55 and 4 at 2.65 Å) and 2 Sc at 3.35 Å [icosahedron]", "Al1": "4 Mn at 2.65 Å, 9 Al (2 at 2.73, 3 at 2.85 and 4 at 3.23 Å) and 1 Sc at 2.97 Å", "Al2": "4 Mn at 2.55 Å, 6 Al (2 at 2.72, 2 at 2.73 and 2 at 2.85 Å) and 2 Sc at 3.17 Å [distorted icosahedron]"}, "lowest_mixture_of_other_formulas": [{"formula": "MnAl", "space_group": "P4/mmm", "share_of_atoms": 0.385, "formation_energy_eV_per_atom": -0.324, "structure_is_from": "the Materials Project"}, {"formula": "Mn3Al5", "space_group": "I4/mmm", "share_of_atoms": 0.308, "formation_energy_eV_per_atom": -0.283, "structure_is_from": "Alexandria"}, {"formula": "ScAl3", "space_group": "Pm-3m", "share_of_atoms": 0.308, "formation_energy_eV_per_atom": -0.481, "structure_is_from": "the Materials Project"}], "energy_above_that_mixture_meV_per_atom": 17}, "measured": ["Measured at an unlisted temperature: a = 8.773 Å and c = 5.063 Å (Journal of Alloys and Compounds 367, 211, 2004; COD 1533996). The relaxed volume is the same. In the measured cell, the relaxed fractional coordinates put every atom within 0.01 Å of its measured place.", "Measurements find no magnetic order, down to 4.2 K, by ac magnetic susceptibility, on a polycrystal (Nirmala et al., Physica B Condensed Matter, 2003).", "Measured: volume 14.99 Å³/atom (diffraction)."], "notes_on_the_results": {"notes": ["The formation energy is relative to hcp Sc (ferromagnetic in r²SCAN, unlike the real metal; the moments lower it by about 40 meV per atom), antiferromagnetic δ-Mn (lower in r²SCAN than its usual form) and fcc Al.", "The relaxed crystal is itself among the listed phases, one from the Materials Project, and the Materials Project or the COD lists a sample in its space group.", "Against the structure on which the magnetic orders were first compared, the lowest one's relaxation strains the crystal by up to 2.7%."]}, "run_times": {"relaxation_and_ground_state": ["r²SCAN single point, 3 runs (13 atoms): from 9 s (256 k-points, light settings) to 36 s (256 k-points, spin-polarised, light settings) on 4 vCPUs (AMD EPYC), summing to 57 s.", "r²SCAN single point, 11 runs (spin-polarised): from 10 s to 63 s (both of those: 26 atoms, 128 k-points, light settings) on 16 vCPUs (AMD EPYC), summing to 5.2 min.", "r²SCAN relaxation, 3 runs (spin-polarised): from 40 s (13 atoms, 256 k-points, 6 steps) to 66 s (13 atoms, 180 k-points, 5 steps) on 16 vCPUs, summing to 2.6 min.", "r²SCAN single point with band energies (26 atoms, 250 k-points, bands at 69 k-points, spin-polarised): 38 s on 16 vCPUs (AMD EPYC).", "Together these used 2.3 vCPU-hours."]}}